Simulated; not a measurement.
{"formula": "Sr14Fe14O39", "space_group": "P1", "property": "band gap", "method": {"name": "HSE06, without phonons or spin–orbit coupling", "program": "dft", "known_error": "In our tests on 44 magnetic insulators of 3d metals, HSE06 missed the measured gap, mostly an edge of absorption, by 0.7 eV on average, and was usually too wide."}, "notes": ["HSE06 can hold up moments and open a false gap in a compound that is really a metal, as many with one d electron or a mixed valence are.", "The remaining notes are on the crystal's structure and ground state.", "r²SCAN+U can choose the wrong magnetic order, or give one to a crystal that really has none."], "structure": {"cell": {"a": 5.491, "b": 12.242, "c": 13.429, "alpha": 68.71, "beta": 90.4, "gamma": 77.2}, "sites": [["Sr", "1a", 0, 0, 0], ["Sr", "1a", 0.0091, 0.0119, 0.4952], ["Sr", "1a", 0.1455, 0.7279, 0.9184], ["Sr", "1a", 0.1544, 0.7141, 0.4182], ["Sr", "1a", 0.2867, 0.4343, 0.348], ["Sr", "1a", 0.2896, 0.4326, 0.8412], ["Sr", "1a", 0.418, 0.1529, 0.2799], ["Sr", "1a", 0.4294, 0.1493, 0.7761], ["Sr", "1a", 0.5656, 0.8612, 0.2003], ["Sr", "1a", 0.5742, 0.8639, 0.7045], ["Sr", "1a", 0.7075, 0.5787, 0.1371], ["Sr", "1a", 0.7185, 0.5753, 0.6301], ["Sr", "1a", 0.8593, 0.2993, 0.5537], ["Sr", "1a", 0.8475, 0.2844, 0.0662], ["Fe", "1a", 0.0079, 0.9972, 0.7388], ["Fe", "1a", 0.0118, 0.0113, 0.237], ["Fe", "1a", 0.1401, 0.7182, 0.6675], ["Fe", "1a", 0.138, 0.7186, 0.1684], ["Fe", "1a", 0.2896, 0.4362, 0.5949], ["Fe", "1a", 0.3031, 0.427, 0.1019], ["Fe", "1a", 0.422, 0.1481, 0.0254], ["Fe", "1a", 0.4372, 0.1533, 0.5266], ["Fe", "1a", 0.5595, 0.8577, 0.4619], ["Fe", "1a", 0.5764, 0.8663, 0.9556], ["Fe", "1a", 0.6904, 0.5837, 0.877], ["Fe", "1a", 0.7188, 0.5781, 0.3808], ["Fe", "1a", 0.8529, 0.3003, 0.8177], ["Fe", "1a", 0.855, 0.2915, 0.3145], ["O", "1a", 0.0573, 0.8684, 0.2156], ["O", "1a", 0.0636, 0.3624, 0.1894], ["O", "1a", 0.0588, 0.8605, 0.701], ["O", "1a", 0.0505, 0.346, 0.7097], ["O", "1a", 0.1322, 0.2025, 0.9075], ["O", "1a", 0.1572, 0.2211, 0.4155], ["O", "1a", 0.1857, 0.5716, 0.1182], ["O", "1a", 0.2007, 0.5672, 0.638], ["O", "1a", 0.207, 0.0806, 0.6397], ["O", "1a", 0.2058, 0.0875, 0.1313], ["O", "1a", 0.2858, 0.9392, 0.8427], ["O", "1a", 0.2874, 0.9387, 0.351], ["O", "1a", 0.3303, 0.31, 0.041], ["O", "1a", 0.3683, 0.779, 0.5674], ["O", "1a", 0.3447, 0.7894, 0.0642], ["O", "1a", 0.3587, 0.299, 0.5627], ["O", "1a", 0.4093, 0.6425, 0.7785], ["O", "1a", 0.424, 0.6487, 0.2685], ["O", "1a", 0.5127, 0.5085, 0.9936], ["O", "1a", 0.5083, 0.5161, 0.4901], ["O", "1a", 0.5014, 0.0021, 0.9959], ["O", "1a", 0.5221, -0.0009, 0.4927], ["O", "1a", 0.5726, 0.354, 0.2084], ["O", "1a", 0.5731, 0.36, 0.7129], ["O", "1a", 0.6576, 0.2185, 0.4256], ["O", "1a", 0.6553, 0.7404, 0.4034], ["O", "1a", 0.656, 0.215, 0.9148], ["O", "1a", 0.6663, 0.7142, 0.9218], ["O", "1a", 0.706, 0.0731, 0.1486], ["O", "1a", 0.7258, 0.0888, 0.6461], ["O", "1a", 0.7911, 0.4373, 0.345], ["O", "1a", 0.8036, 0.9479, 0.8493], ["O", "1a", 0.8218, 0.432, 0.869], ["O", "1a", 0.8649, 0.7968, 0.5452], ["O", "1a", 0.8604, 0.7903, 0.0672], ["O", "1a", 0.9152, 0.1309, 0.2889], ["O", "1a", 0.9435, 0.6479, 0.2729], ["O", "1a", 0.9115, 0.646, 0.7801], ["O", "1a", 1.0071, 0.5084, 0.4918]], "relaxed_in": "r²SCAN+U (U = 2.5 eV on Fe)", "starting_structure": "a calculated one from the Materials Project"}, "values": {"band_gap_eV": 0.78, "gap_type": null, "least_direct_gap_eV": null, "sizes_of_the_largest_moments_within_atomic_spheres_μB": {"Fe": 3.85, "O": 0.2}}, "ground_state": {"method": "r²SCAN+U", "program": "dft", "energy_above_hull_meV_per_atom": 18, "band_gap_eV": 0.18, "magnetic_order": "antiferromagnetic"}, "notes_on_the_results": {"notes": ["Whether the gap is direct is left open, since the calculated cell, of 134 atoms, is nearly 28 copies of a smaller one, whose bands it folds together."]}, "run_times": {"this_property": ["HSE06 single point with band energies, 2 runs (134 atoms, 4 k-points, bands at 3 k-points, spin-polarised): 13 to 19 min each on 32 vCPUs (Intel Xeon).", "PBEsol+U single point, 6 runs (134 atoms, 2 k-points, spin-polarised): 18 to 32 s each on 16 vCPUs (AMD EPYC), summing to 2.2 min.", "PBEsol+U search for the lowest filling of the orbitals (134 atoms, 2 k-points, spin-polarised, light settings): 98 s on 16 vCPUs (Intel Xeon).", "Together these used 18 vCPU-hours."]}}